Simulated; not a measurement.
{"formula": "ZrRu2", "space_group": "P6_3/mmc", "property": "band gap", "method": {"name": "HSE06, without phonons or spin–orbit coupling", "program": "dft", "known_error": "In our tests HSE06 closed several narrow gaps, of up to 0.3 eV, and an optical one of 0.75 eV. A zero can also be false where the real crystal has a lower symmetry."}, "caution": "The crystal's structure or ground state is in some doubt; see the notes after the results.", "values": {"band_gap_eV": 0.0}, "measured": ["Measured: band gap 0 eV (C14, a metal, no gap)."], "structure": {"cell": {"a": 5.141, "c": 8.575}, "sites": [["Zr", "4f", "1/3", "2/3", 0.0677], ["Ru", "2a", 0, 0, 0], ["Ru", "6h", 0.8284, 0.6568, 0.25]], "relaxed_in": "r²SCAN", "starting_structure": "a measured one from the Crystallography Open Database"}, "ground_state": {"method": "r²SCAN", "program": "dft", "energy_above_hull_meV_per_atom": 80, "band_gap_eV": 0.0, "magnetic_order": "none"}, "notes_on_the_results": {"notes": ["The remaining notes are on the crystal's structure and ground state.", "Learned potentials relaxed some other structures of this formula and put them higher, and DFT didn't calculate them, so one may still be lower."]}, "run_times": {"this_property": ["HSE06 single point with band energies (12 atoms, 108 k-points, bands at 5 k-points): 1.8 min on 16 vCPUs (AMD EPYC)."]}}